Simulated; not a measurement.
{"formula": "Mg2AsPO7", "space_group": "Cm", "property": "piezoelectric response", "method": {"name": "r²SCAN, from the Berry phases and stresses of strained cells, the Born charges and the vibrations at Γ, at 0 K", "program": "dft", "known_error": "In our tests of r²SCAN on three crystals like wurtzite, d₃₃ was 2 to 20% from the measured one, and a soft crystal's coefficients, or those whose electrons' and atoms' parts largely cancel, can be much further off."}, "notes": ["The remaining notes are on the crystal's structure and ground state.", "The gap in r²SCAN is typically 20 to 30% too narrow, by our tests."], "caution": "Some of these results are doubtful; see the notes after them.", "values": {"largest_longitudinal_e_C_per_m2": null, "largest_longitudinal_d_pC_per_N": null, "largest_shear_d_pC_per_N": null, "size_of_hydrostatic_d_pC_per_N": null, "largest_longitudinal_g_mV_m_per_N": null, "largest_thickness_coupling_k2_percent": null, "largest_shear_thickness_coupling_k2_percent": null, "largest_clamped_film_e31f_C_per_m2": null, "largest_harvesting_figure_GPa": null, "e_C_per_m2": null, "d_pC_per_N": null}, "structure": {"cell": {"a": 6.47, "b": 8.403, "c": 4.658, "beta": 103.44}, "sites": [["Mg", "4b", 0, 0.1895, 0], ["As", "2a", 0.2641, 0, 0.6014], ["P", "2a", 0.7204, 0, 0.4131], ["O", "2a", 0.1172, 0, 0.2572], ["O", "2a", 0.5204, 0, 0.5487], ["O", "2a", 0.8999, 0, 0.6963], ["O", "4b", 0.2201, 0.35, 0.2286], ["O", "4b", 0.2612, 0.1672, 0.7937]], "relaxed_in": "r²SCAN", "starting_structure": "a calculated one from the Open Quantum Materials Database"}, "ground_state": {"method": "r²SCAN", "program": "dft", "energy_above_hull_meV_per_atom": 7, "magnetic_order": "none"}, "notes_on_the_results": {"notes": ["No reliable coefficients were found. The lowest vibration at Γ has a frequency of 23i cm⁻¹, which is within its error of zero, so the calculation can't tell whether the crystal would distort. That vibration's kinetic energy is 86% O and 13% Mg."]}, "run_times": {"this_property": ["r²SCAN DFPT Γ-point phonons, permittivity and Born charges with their ground state (11 atoms, 80 k-points, further k-points of its own for the field's response): 28 s on 16 vCPUs (Intel Xeon)."]}}